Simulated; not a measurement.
{"formula": "MnFe2O4", "space_group": "Fd-3m", "property": "relaxed structure and ground state", "method": {"name": "vdW-DF-cx", "program": "VASP 6.6.1", "in_general": "The crystal is relaxed with density functional theory in VASP, a plane-wave PAW code, using vdW-DF-cx, a nonlocal van der Waals functional, with spin. DFT starts from a learned potential's guess (PET-MAD or PET-OMat) where that lies near the starting structure, and from the starting structure too where the guess goes far. A few collinear magnetic orders are tried wherever a moment survives, and the relaxation keeps the starting symmetry unless such an order lowers it. All this is at 0 K, for perfectly ordered crystals, without zero-point energy, spin–orbit coupling or a Hubbard U. VASP gives the energies, forces and stresses, and our own optimiser moves the atoms and the cell, with the stress corrected for the finite cutoff.", "caveats": ["This functional's exchange is a GGA's, which makes a magnetic insulator's gap far too narrow, or closes it. In our test rev-vdW-DF2 gave NiCl₂ 1.0 eV, where HSE06 gave 4.2.", "The ground state's runs didn't search the filling of the open d or f shell, so a state of lower energy, perhaps with a gap, may have been missed.", "It is calculated as a normal spinel, with all the Mn on the tetrahedral sites. Real samples are partly inverted."]}, "notes": ["This functional's exchange is a GGA's, which makes a magnetic insulator's gap far too narrow, or closes it. In our test rev-vdW-DF2 gave NiCl₂ 1.0 eV, where HSE06 gave 4.2."], "structure": {"origin_choice": 2, "cell": {"a": 8.353}, "sites": [["Mn", "8a", 0.125, 0.125, 0.125], ["Fe", "16d", 0.5, 0.5, 0.5], ["O", "32e", 0.255, 0.255, 0.255]], "relaxed_in": "vdW-DF-cx", "starting_structure": "a measured one from the Crystallography Open Database", "before_relaxation": {"space_group": "Fd-3m", "origin_choice": 2, "cell": {"a": 8.498}, "sites": [["Mn", "8a", 0.125, 0.125, 0.125], ["Fe", "16d", 0.5, 0.5, 0.5], ["O", "32e", 0.2639, 0.2639, 0.2639]]}}, "values": {"volume_Å3_per_atom": 10.41, "density_g_per_cm3": 5.26, "formation_energy_eV_per_atom": -1.423, "band_gap_eV": 0.0, "magnetic_order": "ferrimagnetic", "net_spin_moment_μB_per_formula_unit": 5.0, "largest_atomic_spin_moment_μB": 3.56}, "measured": ["The calculation began from the structure of COD 1528316 (Antic et al., The Journal of Physical Chemistry B, 2004)."], "notes_on_the_results": {"notes": ["Relaxed MnFe₂O₄: space group Fd-3m, 14 atoms in the primitive cell, 10.41 Å³ per atom, 5.26 g/cm³", "Neighbours: Mn has 4 O at 1.88 Å [MnO₄ tetrahedron]. Fe has 6 O at 2.05 Å [FeO₆ octahedron]. O has 1 Mn at 1.88 Å and 3 Fe at 2.05 Å. The shortest Fe–Fe distance is 2.95 Å, Mn–Fe 3.46 Å and Mn–Mn 3.62 Å.", "Formation energy: −1.423 eV per atom, from antiferromagnetic fcc Mn (space group Fm-3m, not its usual form), ferromagnetic bcc Fe (space group Im-3m) and O₂ molecules.", "Magnetism: ferrimagnetic, with a net moment of 5.00 μB per formula unit (μ₀M = 0.800 T). Spins are parallel out to 2.95 Å, and opposed in all of the Fe–Mn pairs at 3.46 Å and in none of the Mn–Mn pairs at 3.62 Å. The moments within atomic spheres, whose radii are about 0.4 of each atom's shortest bond and so grow with it, are Mn −2.98, Fe 3.56, O 0.22 μB.", "This is the lowest state found from 31 collinear starts. On one structure close to the final one, rougher runs with fewer k-points give the states these energies in meV per Mn or Fe atom, by the share of pairs that are opposed: this order (none of Fe–Fe at 2.95 Å, all of Fe–Mn at 3.46 Å and none of Mn–Mn at 3.62 Å), −342; 2/3 of Fe–Fe at 2.95 Å, half of Fe–Mn at 3.46 Å and half of Mn–Mn at 3.62 Å, −161; 2/3 of Fe–Fe at 2.95 Å, half of Fe–Mn at 3.46 Å and all of Mn–Mn at 3.62 Å, −153; parallel, 0. With each relaxed and with the full k-points, this state lies 128 meV per Mn or Fe atom below the state whose large Mn spins are parallel. The list leaves out further states, from −147 up.", "The Mn ions lie on a symmetry axis with their d level partly filled. Uniform strains that split it led to no clearly lower state, but no run started from a Jahn–Teller distortion that alternates from ion to ion. So vdW-DF-cx could have missed a gap that needs such a distortion, or an order of the orbitals or charges.", "Band gap (vdW-DF-cx): none, as the valence and conduction bands overlap, by at least 0.11 eV. The density of states at the Fermi level, averaged over about 0.1 eV, is 0.24 per eV per atom. Its spin polarisation is 100%, in favour of the minority spin. It is a half-metal: the majority spin has a gap of 2.13 eV, with the Fermi level 0.19 eV above the gap's lower edge."]}, "run_times": {"this_calculation": ["VASP, vdW-DF-cx single point, 34 runs (14 atoms, spin-polarised): from 57 s (3×3×3 k-mesh, light settings) to 43 min (5×5×5 k-mesh, light settings) on 16 vCPUs, summing to 3.0 h.", "VASP, vdW-DF-cx single point, 3 runs (28 atoms, 64 k-points, spin-polarised, light settings): 4.8 to 40 min each on 32 vCPUs, summing to 50 min.", "The learned potential PET-OMat, finite-difference Hessian to precondition DFT's relaxation, 5 runs (14 atoms): 9 to 13 s each on 4 vCPUs, summing to 50 s.", "VASP, vdW-DF-cx relaxation, 5 runs (14 atoms, spin-polarised): from 9.7 min (6×6×6 k-mesh, 4 steps) to 44 min (5×5×5 k-mesh, 23 steps) on 16 vCPUs, summing to 1.8 h.", "VASP, vdW-DF-cx single point with band energies (14 atoms, 7×7×7 k-mesh, bands at 185 k-points, spin-polarised): 13 min on 16 vCPUs (Intel Xeon).", "Together these used 108 vCPU-hours."]}}